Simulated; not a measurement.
{"formula": "LaFeGa2", "space_group": "Cmcm", "property": "magnetic ordering temperature, exchange couplings and magnons", "method": {"name": "r²SCAN linear response, with a classical Monte Carlo", "program": "The DFT code and UppASD 6.0.2"}, "notes": ["These values belong to the calculated collinear order, which may well not be the real one, and another order would have others.", "The spins are turned slightly, with all the electrons free to relax, and the energy is mapped on E = −Σ J e·e over pairs of unit vectors, so a positive J favours parallel spins.", "The Curie–Weiss temperature is much rougher than an ordering temperature, and can have the wrong sign where couplings compete.", "A coupling's neighbours are the number of such pairs that an atom of its first site has, on average.", "The remaining notes are on the crystal's structure and ground state.", "r²SCAN puts the magnetic metals Cr, Fe and Co too low in energy beside many of their compounds, so one that has been made can seem unstable, most of all where that element is among its competing phases.", "r²SCAN can give a metal moments that are too large, or that the real one lacks, and can choose the wrong order."], "caution": "Some of these results are doubtful; see the notes after them.", "values": {"neel_temperature_K": 355, "mean_field_temperature_K": 417, "curie_weiss_temperature_K": 152, "model_keeps_the_order": true, "magnon_bandwidth_meV": 119, "fastest_magnon_speed_km_per_s": 32, "slowest_magnon_speed_km_per_s": 23, "mean_spins_with_what_they_induce_μB": {"Fe": 2.41}, "chief_couplings": [{"pair": "Fe–Fe", "distance_Å": 4.12, "neighbours": 2, "spins": "parallel", "J_meV": 10.8}, {"pair": "Fe–Fe", "distance_Å": 4.12, "neighbours": 4, "spins": "parallel", "J_meV": 7.0}, {"pair": "Fe–Fe", "distance_Å": 5.99, "neighbours": 2, "spins": "opposed", "J_meV": -2.1}, {"pair": "Fe–Fe", "distance_Å": 6.06, "neighbours": 4, "spins": "opposed", "J_meV": -2.7}, {"pair": "Fe–Fe", "distance_Å": 6.93, "neighbours": 2, "spins": "parallel", "J_meV": 2.6}, {"pair": "Fe–Fe", "distance_Å": 7.13, "neighbours": 4, "spins": "parallel", "J_meV": 4.8}, {"pair": "Fe–Fe", "distance_Å": 7.38, "neighbours": 2, "spins": "opposed", "J_meV": -3.6}, {"pair": "Fe–Fe", "distance_Å": 10.77, "neighbours": 4, "spins": "parallel", "J_meV": -2.2}]}, "structure": {"cell": {"a": 4.122, "b": 11.406, "c": 6.926}, "sites": [["La", "4c", 0, 0.0627, 0.25], ["Fe", "4c", 0, 0.7857, 0.25], ["Ga", "8f", 0, 0.3415, 0.06]], "relaxed_in": "r²SCAN", "starting_structure": "a guess, made by putting other elements into a known structure and scaling its cell"}, "ground_state": {"method": "r²SCAN", "program": "dft", "energy_above_hull_meV_per_atom": 247, "magnetic_order": "antiferromagnetic"}, "notes_on_the_results": {"notes": ["In this calculation it is a metal.", "All of one atom's couplings add up to: Fe +108 meV. In such a sum each counts as positive where it favours this order. The model fades them out between 12 and 24 Å, and each sum is of the faded ones, though the chief couplings are given whole. In the model, parallel spins lie 34 meV per spin above this order, with the structure held.", "In the model this order is stable against every small turn, so no spiral, canting or other order lies lower.", "The magnons are from linear spin-wave theory without anisotropy. The higher magnons would be broadened by the electrons' spin flips.", "The response is on a k-mesh of 360 points, with a smearing of 0.1 eV.", "A metal's distant couplings converge slowly. In our test on 142 metals of up to 16 atoms, by the force theorem, a k-mesh 1.5 times as fine, with the couplings faded out by 36 Å, changed the mean-field temperature by a median 1%. It changed those stiffnesses and magnon speeds that we would give as values by a median 3%, and one in ten by over 14%, and it reversed the order's stability against small turns in 9 of the metals.", "The remaining notes are on the crystal's structure and ground state.", "Another structure of this formula, one built by analogy with a form of LaNiGa₂, in space group Cmmm, lies 83 meV per atom below the crystal."]}, "run_times": {"this_property": ["r²SCAN single point (16 atoms, 48 k-points, spin-polarised, light settings): 21 s on 4 vCPUs (AMD EPYC).", "r²SCAN single point with exchange couplings (16 atoms, 360 k-points, spin-polarised): 18 min on 16 vCPUs (Intel Xeon).", "UppASD, classical Heisenberg Monte Carlo temperature scan with the model's ground state and spin waves (4 spins and 1,396 couplings per cell, supercells of some thousands of spins): 8.2 min on 2 vCPUs (AMD EPYC).", "Together these used 5.0 vCPU-hours."]}}